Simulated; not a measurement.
{"formula": "NaGd2WO6", "space_group": "C2/m", "property": "refractive index and optical absorption", "method": {"name": "r²SCAN+U by independent particles, moved to HSE06's gap, without excitons, local fields, phonons or spin–orbit coupling", "program": "dft", "known_error": "We have no test on magnets, and in our tests on 54 other crystals with direct gaps over 1.2 eV, it missed the refractive index measured below the gap by 3% on average."}, "notes": ["Spin–orbit coupling, which is left out, may change the gap and this spectrum.", "The onsets share the error of HSE06's gap. In our one test on a magnet of a 4d or 5d metal HSE06's gap was about 2 eV wider than the measured one, and in 44 magnetic insulators of 3d metals it missed by 0.7 eV on average.", "The remaining notes are on the crystal's structure and ground state.", "The gap in r²SCAN+U may be too narrow, but a U on Mo or W can also open a gap in a crystal that is really a metal.", "The magnetic orders were compared without spin–orbit coupling, which is strong on W, and can change which is lowest.", "r²SCAN+U can choose the wrong magnetic order, or give one to a crystal that really has none."], "caution": "Some of these results are doubtful; see the notes after them.", "structure": {"cell": {"a": 9.978, "b": 5.676, "c": 5.605, "beta": 123.13}, "sites": [["Na", "2a", 0, 0, 0], ["Gd", "4i", 0.2484, 0, 0.7039], ["W", "2d", 0, 0.5, 0.5], ["O", "4i", 0.2936, 0, 0.1496], ["O", "8j", 0.084, 0.2595, 0.3501]], "relaxed_in": "r²SCAN+U (U = 3 eV on W)", "starting_structure": "a calculated one from the Alexandria database"}, "values": {"refractive_index_at_long_wavelengths": 2.14, "electronic_permittivity": 4.58, "refractive_index_at_589_nm": 2.24, "refractive_index_at_589_nm_by_polarisation": {"nearly perpendicular to the ac plane": 2.2, "at 5° from c": 2.22, "nearly perpendicular to the bc plane": 2.31}, "birefringence_at_long_wavelengths": 0.088, "birefringence_at_589_nm": 0.103, "abbe_number": null, "onset_of_direct_absorption_at_1_per_μm_eV": 2.44, "onset_above_band_gap_eV": 0.51, "onset_of_direct_absorption_at_10_per_μm_eV": 4.4, "direct_absorption_at_589_nm_per_μm": 0.83, "efficiency_of_an_ideal_solar_cell_0.5_μm_thick_by_direct_absorption_percent": 12.0}, "ground_state": {"method": "r²SCAN+U", "program": "dft", "energy_above_hull_meV_per_atom": 113, "magnetic_order": "antiferromagnetic", "kind_of_order_is_decided_in_this_method": false}, "notes_on_the_results": {"notes": ["Every transition is moved down by 0.03 eV, which makes the least direct gap 1.99 eV, as in HSE06. The band gap in HSE06 is 1.92 eV, and without phonons nothing is absorbed between the two.", "The transition across r²SCAN+U's least direct gap is forbidden or nearly so: its Kane energy 2|p|²/m is under 0.01 eV. The first transition at that point whose mean Kane energy is 1 eV or more lies 2.89 eV higher.", "Direct absorption that is under 1 per μm, but can still matter in a thick piece, begins at the least direct gap of 1.99 eV.", "Some polarisation reaches 1 per μm at 2.06 eV, and at 2.66 eV all of them do, a spread of 0.61 eV. The first polarisation lies at 47° from b and the last at 40° from c, 55° apart. In between, the strongest absorption falls back to 0.30 per μm, at 2.34 eV.", "Up to 9 eV, the mean ε₂, smoothed by 0.1 eV, has peaks of 0.82 at 2.7 eV, 4.5 at 5.3 eV and 5.4 at 8.1 eV.", "Light of 589 nm lies above the direct gap, so the index there is the real part of a complex one, which we haven't tested and which can change fast with the wavelength. The mean index rises by 0.1336 from 656 to 486 nm, for an Abbe number of 9.3, which doesn't count, since the crystal absorbs at or near those wavelengths.", "Sunlight (AM1.5G) offers 16.4 mA/cm² above the band gap of 1.92 eV, of which a film 500 nm thick on a mirror, with no reflection at its front, absorbs 8.1 by direct transitions. With only the radiative loss of a perfect absorber with that gap, a film's efficiency would be 12.0%.", "In a magnet one shift for all transitions is crude, and those within an ion's own shell, which colour many such crystals, are missing. Its magnetic order, with its orbitals, has less symmetry than the given structure, and so adds to any difference between polarisations. Domains, or warmth, would average that part out. If p, d or f levels of W form a band edge, spin–orbit coupling mixes them, which can brighten a weak or forbidden transition, though not one that parity forbids, and can shrink the spread between polarisations. r²SCAN+U misplaces the f levels of Gd, so the transitions from or to them are unreliable.", "HSE06 can hold up moments and open a false gap in a compound of a 4d or 5d metal that is really a metal, as many ruthenates and molybdates are.", "The remaining notes are on the crystal's structure and ground state.", "The lowest calculated mixture of competing phases rests on the fitted energy of W, with which that metal's compounds are usually off by 0.1 eV for each of its atoms, and seldom by over 0.3. Alloys and other metal-rich compounds of W are left out in r²SCAN+U, and one of them might lower the mixture.", "The magnetic order is undecided, since the lowest states are too close to rank with confidence."]}, "run_times": {"this_property": ["HSE06 single point with band energies, 2 runs (20 atoms, 32 k-points, bands at 6 k-points, spin-polarised): 65 s to 1.7 min each on 16 vCPUs (Intel Xeon).", "PBEsol+U single point, 2 runs (20 atoms, 12 k-points, spin-polarised): 11 to 28 s each on 4 vCPUs (Intel Xeon).", "PBEsol+U search for the lowest filling of the orbitals (20 atoms, 12 k-points, spin-polarised, light settings): 3.7 min on 4 vCPUs (Intel Xeon).", "r²SCAN+U single point with independent-particle optics (20 atoms, 192 k-points, 212 bands, k·p interpolation between the k-points, spin-polarised): 6.3 min on 16 vCPUs (Intel Xeon).", "r²SCAN+U single point with independent-particle optics (20 atoms, 192 k-points, 1 k-point for the optics, 87 empty bands, spin-polarised): 5.2 min on 16 vCPUs (Intel Xeon).", "Together these used 4.1 vCPU-hours."]}}